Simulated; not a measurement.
{"formula": "NbRuAs", "space_group": "F-43m", "property": "relaxed structure and formation energy", "method": {"name": "r²SCAN", "program": "dft", "known_error": "On compounds other than oxides and halides in our tests, it missed measured formation enthalpies by 0.06 eV per atom and volumes by 1.6% on average. Its competing phases and elements may have used any of our builds. Put on one zero, their energies agreed within 0.13 meV per atom in nine of ten, but about one magnetic run in fifty ended in another state."}, "notes": ["A learned potential took the relaxation's first steps, and DFT finished it. No distortion of lower symmetry was looked for, except any that an order of spins or orbitals brings, so the crystal may be unstable against one.", "The hull is built from a list of measured and predicted phases of these elements, in the same method. Most of those were relaxed by a learned potential and then loosely by DFT, which in a few left the potential's cell as it was.", "In our tests the cohesive energies of 22 transition metals missed by 0.4 eV per atom on average, and a compound carries its elements' errors in proportion.", "The formation energy is relative to bcc Nb, hcp Ru and black As (not its usual form)."], "caution": "Some of these results are doubtful; see the notes after them.", "structure": {"cell": {"a": 5.935}, "sites": [["Nb", "4a", 0, 0, 0], ["Ru", "4c", 0.25, 0.25, 0.25], ["As", "4b", 0.5, 0.5, 0.5]], "relaxed_in": "r²SCAN", "before_relaxation": {"source": "a calculated one from the Alexandria database", "space_group": "F-43m", "cell": {"a": 5.977}, "sites": [["Nb", "4a", 0, 0, 0], ["Ru", "4c", 0.25, 0.25, 0.25], ["As", "4b", 0.5, 0.5, 0.5]]}}, "values": {"formation_energy_eV_per_atom": -0.602, "energy_above_hull_meV_per_atom": 0, "cohesive_energy_eV_per_atom": 5.8, "band_gap_eV": 0.57, "gap_is_direct": false, "least_direct_gap_eV": 1.92, "density_g_per_cm3": 8.54, "volume_Å3_per_atom": 17.42, "magnetic_order": "none", "dimensions_of_bonding": 3, "is_polar": false, "nearest_neighbours_Å": {"Nb–Ru": 2.57, "Ru–As": 2.57}, "neighbours": {"Nb": "4 Ru at 2.57 Å and 6 As at 2.97 Å", "Ru": "4 As at 2.57 Å and 4 Nb at 2.57 Å [RuAs₄ tetrahedron]", "As": "4 Ru at 2.57 Å and 6 Nb at 2.97 Å"}, "lowest_mixture_of_other_formulas": [{"formula": "NbAs", "space_group": "I4_1md", "share_of_atoms": 0.667, "formation_energy_eV_per_atom": -0.792, "structure_is_from": "the Materials Project"}, {"formula": "Ru", "share_of_atoms": 0.333}], "energy_above_that_mixture_meV_per_atom": -74}, "notes_on_the_results": {"notes": ["With a gap as narrow as this crystal's, r²SCAN can put the wrong valley lowest, as it does in Ge.", "Through its 6 As, Nb shares faces with 4 Ru, edges with 12 Nb, and corners with 6 Nb (Nb–As–Nb 180°) and 12 Ru. Through its 4 As, Ru shares faces with 4 Nb, and corners with 12 Nb and 12 Ru (Ru–As–Ru 109°).", "Another structure of this formula, one built by analogy with a form of NbRuP, in space group Pnma, lies 45 meV per atom above the crystal.", "The relaxed crystal is itself among the listed phases, one built by analogy with a form of NbRuSb.", "No moments survive from a start with parallel spins.", "The band gap is indirect, from L to X. The least direct gap lies at a point near k = (1, 0.05, 0). Here k is in the reciprocal axes of the conventional cell.", "At its size, the gap in r²SCAN is typically 20 to 40% too narrow, by our tests, and can be under half the real one."]}, "run_times": {"relaxation_and_ground_state": ["The learned potential PET-MAD, first guess at the structure, which DFT may not use (3 atoms): 14 s on 4 vCPUs (AMD EPYC).", "r²SCAN single point, 3 runs (3 atoms): from 5 s (1,024 k-points) to 6 s (6×6×6 k-mesh, spin-polarised) on 4 vCPUs (AMD EPYC), summing to 16 s.", "r²SCAN relaxation (3 atoms, 7×7×7 k-mesh, 5 steps): 6 s on 4 vCPUs (AMD EPYC).", "r²SCAN single point with band energies, 3 runs (3 atoms, 432 k-points): from 5 s (bands at 31 k-points) to 7 s (bands at 98 k-points) on 4 vCPUs (AMD EPYC), summing to 17 s.", "Together these used 3.5 vCPU-minutes."]}}